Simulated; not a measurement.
{"formula": "Y5Pt3", "space_group": "P6_3/mcm", "property": "surface energy and work function", "of": {"face": "(0 0 0 1)", "termination": "half a plane of Y, with Y3Pt3 at 1.55 Å beneath it as cut"}, "method": {"name": "r²SCAN on a slab", "program": "dft", "known_error": "In our r²SCAN tests, work functions were 0.2 eV too low on average and up to 0.7 (37 faces of 16 crystals), and five elements' mean surface energies within 21% of measurement; compounds' are untested."}, "notes": ["The surface stress is rough: in our test on one face of a metal, it went from 0.8 to 1.9 N/m with the mesh and the thickness.", "The cut leaves half of one plane on each side, and a face that ends in a whole plane can have very different values.", "The cut breaks 22.7 Y–Y (3.10 to 3.74 Å) and 19.4 Y–Pt (3.02 to 3.33 Å) bonds per nm², for the two new faces together.", "The slab is bare and stoichiometric. A learned potential (PET-OMat) chose its cut and starting positions, from which r²SCAN relaxed it, with its middle held. A reconstruction may have been missed, and no other thickness was tried.", "The values leave out spin–orbit coupling.", "The remaining notes are on the crystal's structure and ground state.", "A real form can lie above another if it is made at high pressure or temperature. DFT can also misrank two forms, as r²SCAN puts rutile above anatase, and hcp Co above bcc."], "values": {"surface_energy_J_per_m2": 0.97, "work_function_eV": 2.89, "tensile_surface_stress_averaged_over_directions_N_per_m": 1.1, "outer_atoms_move_out_from_slab_middle_A": {"Y": 0.14}}, "structure": {"cell": {"a": 8.445, "c": 6.193}, "sites": [["Y", "4d", "1/3", "2/3", 0], ["Y", "6g", 0.248, 0, 0.25], ["Pt", "6g", 0.6055, 0, 0.25]], "relaxed_in": "r²SCAN", "starting_structure": "a calculated one from the Materials Project", "slab": {"atoms": 64, "thickness_A": 12.4, "surface_cell": {"a": 8.45, "b": 14.63, "gamma": 90.0}}}, "ground_state": {"method": "r²SCAN", "program": "dft", "energy_above_hull_meV_per_atom": 41, "magnetic_order": "none"}, "notes_on_the_results": {"notes": ["Another cut of this face gives 0.96 J/m², as the mean of its two sides.", "The remaining notes are on the crystal's structure and ground state.", "The crystal lies 41 meV per atom above another structure of this formula, one from Alexandria in space group P4/ncc."]}, "run_times": {"this_property": ["The learned potential PET-OMat, first guess at the structure, which DFT may not use (16 atoms): 10 s on 4 vCPUs (AMD EPYC).", "The learned potential PET-OMat, screening and relaxations of candidate slabs, 3 runs (at most 112 atoms): from 98 s (1 face) to 4.3 min (12 faces) on 16 vCPUs (AMD EPYC), summing to 8.2 min.", "r²SCAN relaxation in a fixed cell, 5 runs (cell with vacuum): from 33 s (32 atoms, 25 k-points, 5 steps) to 4.1 min (48 atoms, 20 k-points, 8 steps) on 16 vCPUs (AMD EPYC), summing to 10 min.", "r²SCAN single point, 9 runs: from 12 s (16 atoms, 539 k-points) to 2.6 min (48 atoms, 42 k-points, cell with vacuum) on 16 vCPUs (AMD EPYC), summing to 10 min.", "Together these used 7.6 vCPU-hours.", "These runs were for 5 cuts of its faces together."]}}